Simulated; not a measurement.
{"formula": "MgAu2Sb", "space_group": "P4/mmm", "property": "Bader charges", "method": {"name": "r²SCAN, with Bader's analysis of the density", "program": "our DFT code", "known_error": "In our tests on over 100 crystals, our DFT code's and VASP's mean charges of an element differed by 0.01 e in the median, and by about 0.3 e at most, in perchlorates, where our DFT code's match a calculation with all the electrons."}, "notes": ["A Bader charge is not an oxidation state: in a salt it's usually smaller, and in an alloy it also counts how the atoms share the space.", "Our own script averages the atoms' charges, and gives any maximum of the density on a bond between two like atoms of a non-metal or metalloid to those atoms.", "Electrons between the atoms, as in an electride, count as an atom's unless the density has a maximum there.", "The values leave out spin–orbit coupling."], "values": {"mean_charges_e": {"Mg": 1.65, "Au": -0.82, "Sb": -0.01}, "mean_basin_volumes_Å3": {"Mg": 6.0, "Au": 25.0, "Sb": 23.8}}, "structure": {"cell": {"a": 3.722, "c": 5.763}, "sites": [["Mg", "1a", 0, 0, 0], ["Au", "2h", 0.5, 0.5, 0.2369], ["Sb", "1b", 0, 0, 0.5]], "relaxed_in": "r²SCAN", "starting_structure": "a calculated one from the Alexandria database"}, "ground_state": {"method": "r²SCAN", "program": "our DFT code", "energy_above_hull_meV_per_atom": 150, "magnetic_order": "none"}, "notes_on_the_results": {"notes": ["The remaining notes are on the crystal's structure and ground state.", "The crystal's relaxation began in space group Pmmm with 4 atoms in the primitive cell, and ended within 0.03 Å of the higher symmetry of space group P4/mmm."]}, "run_times": {"this_property": ["Our DFT code, r²SCAN single point with Bader charges (4 atoms, 2,700 k-points): 55 s on 4 vCPUs (Intel Xeon)."]}}